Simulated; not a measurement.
{"formula": "Fe5Co6Ge", "space_group": "Immm", "property": "Bader charges", "method": {"name": "r²SCAN, with Bader's analysis of the density", "program": "our DFT code", "known_error": "In our tests on over 100 crystals, our DFT code's and VASP's mean charges of an element differed by 0.01 e in the median, and by about 0.3 e at most, in perchlorates, where our DFT code's match a calculation with all the electrons."}, "notes": ["A Bader charge is not an oxidation state: in a salt it's usually smaller, and in an alloy it also counts how the atoms share the space.", "Our own script averages the atoms' charges, and gives any maximum of the density on a bond between two like atoms of a non-metal or metalloid to those atoms.", "Electrons between the atoms, as in an electride, count as an atom's unless the density has a maximum there.", "The remaining notes are on the crystal's structure and ground state.", "r²SCAN puts the magnetic metals Cr, Fe and Co too low in energy beside many of their compounds, so one that has been made can seem unstable, most of all where that element is among its competing phases.", "r²SCAN can give a metal moments that are too large, or that the real one lacks, and can choose the wrong order."], "structure": {"cell": {"a": 4.028, "b": 5.689, "c": 12.088}, "sites": [["Fe", "2a", 0, 0, 0], ["Fe", "4i", 0, 0, 0.3329], ["Fe", "4j", 0.5, 0, 0.1669], ["Co", "4h", 0, 0.2543, 0.5], ["Co", "8l", 0, 0.2475, 0.1684], ["Ge", "2d", 0.5, 0, 0.5]], "relaxed_in": "r²SCAN", "starting_structure": "a calculated one from the Alexandria database"}, "values": {"mean_charges_e": {"Fe": 0.31, "Co": -0.23, "Ge": -0.2}, "mean_basin_volumes_Å3": {"Fe": 10.8, "Co": 11.8, "Ge": 13.8}}, "ground_state": {"method": "r²SCAN", "program": "our DFT code", "energy_above_hull_meV_per_atom": 5, "magnetic_order": "ferromagnetic"}, "run_times": {"this_property": ["Our DFT code, r²SCAN single point with Bader charges (12 atoms, 576 k-points, spin-polarised): 44 s on 16 vCPUs (AMD EPYC)."]}}